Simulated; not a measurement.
{"formula": "LiFe(SO4)F", "space_group": "P-1", "property": "Bader charges", "method": {"name": "r²SCAN+U (U = 2.5 eV on Fe), with Bader's analysis of the density", "program": "our DFT code", "known_error": "In our tests on over 100 crystals, our DFT code's and VASP's mean charges of an element differed by 0.01 e in the median, and by about 0.3 e at most, in perchlorates, where our DFT code's match a calculation with all the electrons."}, "notes": ["A Bader charge is not an oxidation state: in a salt it's usually smaller, and in an alloy it also counts how the atoms share the space.", "Our own script averages the atoms' charges, and gives any maximum of the density on a bond between two like atoms of a non-metal or metalloid to those atoms.", "The remaining notes are on the crystal's structure and ground state.", "In our tests on oxides, the gap in r²SCAN with a U missed measured ones by 0.5 eV on average, and was about as often too wide as too narrow.", "r²SCAN+U can choose the wrong magnetic order, or give one to a crystal that really has none."], "values": {"mean_charges_e": {"Li": 0.92, "Fe": 1.6, "S": 4.09, "O": -1.45, "F": -0.82}, "mean_basin_volumes_Å3": {"Li": 3.3, "Fe": 9.6, "S": 3.4, "O": 15.2, "F": 14.1}}, "structure": {"cell": {"a": 5.164, "b": 5.507, "c": 7.243, "alpha": 105.97, "beta": 106.98, "gamma": 99.2}, "sites": [["Li", "2i", 0.2816, 0.6418, 0.3021], ["Fe", "1a", 0, 0, 0], ["Fe", "1b", 0, 0, 0.5], ["S", "2i", 0.3202, 0.6411, 0.7486], ["O", "2i", 0.0815, 0.6437, 0.8236], ["O", "2i", 0.2898, 0.7794, 0.597], ["O", "2i", 0.3195, 0.3659, 0.6451], ["O", "2i", 0.4124, 0.2381, 0.0802], ["F", "2i", 0.1205, 0.9054, 0.2528]], "relaxed_in": "r²SCAN+U (U = 2.5 eV on Fe)", "starting_structure": "a calculated one from the Materials Project"}, "ground_state": {"method": "r²SCAN+U", "program": "our DFT code", "energy_above_hull_meV_per_atom": 9, "magnetic_order": "antiferromagnetic"}, "run_times": {"this_property": ["Our DFT code, r²SCAN+U single point with Bader charges (32 atoms, 120 k-points, spin-polarised): 79 s on 16 vCPUs (AMD EPYC)."]}}